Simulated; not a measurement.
{"formula": "Sr3Ta2O8", "space_group": "R-3m", "property": "large polarons", "method": {"name": "r²SCAN, by Fröhlich's model and Feynman's solution of it, from the band masses, the Born charges and the vibrations at Γ", "program": "dft", "known_error": "In our tests on six simple semiconductors and halides, the electrons' coupling lay within 20% of the value that follows from measurements in five (listed by Devreese, arXiv:cond-mat/0004497) and was half of it in CuCl (whose measured phonon we took from memory), and holes, edges of d or f bands and compounds of Pb, Bi or Po weren't tested."}, "notes": ["Spin–orbit coupling is left out. Where an edge is made of the levels of Ta, other than s levels, it can change that carrier's mass severalfold, and the other values change with the mass.", "Masses are in electron masses, at the polar phonons' energy from each band edge, and α is the Fröhlich coupling. The model leaves out short-range forces, which can trap a carrier whatever its α.", "Here k is in the reciprocal vectors of the cell that is given.", "The remaining notes are on the crystal's structure and ground state.", "In a wide-gap oxide of Ti, V, Nb, Ta, Mo or W, the gap in r²SCAN is typically 0 to 15% below the measured edge of absorption, by our tests."], "caution": "Some of these results are doubtful; see the notes after them.", "values": {"electron_frohlich_coupling": null, "electron_polaron_binding_meV": null, "electron_polaron_mass_m_e": null, "hole_frohlich_coupling": null, "hole_polaron_binding_meV": null, "hole_polaron_mass_m_e": null, "mean_longitudinal_polar_phonon_meV": null}, "structure": {"cell": {"a": 5.939, "c": 20.08}, "sites": [["Sr", "3a", 0, 0, 0], ["Sr", "6c", 0, 0, 0.1941], ["Ta", "6c", 0, 0, 0.4039], ["O", "6c", 0, 0, 0.3127], ["O", "18h", 0.1631, 0.8369, 0.1007]], "relaxed_in": "r²SCAN", "starting_structure": "a calculated one from the Alexandria database"}, "ground_state": {"method": "r²SCAN", "program": "dft", "energy_above_hull_meV_per_atom": 95, "magnetic_order": "none"}, "notes_on_the_results": {"notes": ["A vibration at Γ is imaginary, at 101i cm⁻¹, so the crystal would distort. That vibration's kinetic energy is 100% O.", "ε∞ is 3.33. What follows is for the undistorted crystal, and leaves out any vibration that stays imaginary with the long wave's own field. By the others, 1/ε∞ − 1/ε₀, as a mean over directions, is 0.264. The longitudinal polar modes that screen most lie between 15 and 105 meV. One mean stands for them only roughly. Of all this, only ε∞ counts as a value.", "Electrons, at Γ: the conductivity mass is 0.44, and α uses ⟨√m⟩² = 0.44. Summed over the polar modes, α is 3.70, and with a mean phonon of 35 meV the length √(ħ/2mω) is 15.7 Å. The polaron is bound by 136 meV, and its mass is 1.0. None of these numbers for the electrons counts as a value, since the crystal would distort.", "Holes, at a point near k = (0.4, 0, 1.35): the conductivity mass is 2.2, and α uses ⟨√m⟩² = 2.5. Summed over the polar modes, α is 8.83, and with a mean phonon of 35 meV the length √(ħ/2mω) is 6.6 Å. The polaron is bound by 388 meV, and its mass is 250. With the band's anisotropy, the coupling is taken to add to the polaron's mass as α = 10.00 would in a round band. By direction and band, the masses run from about 1.4 to 6.2 or more, so one mass stands for them only roughly. The polaron's binding and mass are unsure, since so strongly coupled a carrier may well trap itself and hop, which a large polaron's model doesn't describe. None of these numbers for the holes counts as a value, since the crystal would distort, and since in r²SCAN another valley at Γ, or a flat stretch of the band, lies within 0.05 eV of their edge, and the model leaves that out.", "The remaining notes are on the crystal's structure and ground state.", "Another structure of this formula, one from the Materials Project in space group C2/c, lies 27 meV per atom below the crystal."]}, "run_times": {"this_property": ["r²SCAN DFPT Γ-point phonons, permittivity and Born charges with their ground state (13 atoms, 4×4×4 k-mesh, further k-points of its own for the field's response): 16 s on 16 vCPUs (AMD EPYC).", "r²SCAN single point with band energies, 4 runs (13 atoms, 4×4×4 k-mesh): from 8 s (bands at 3 k-points) to 17 s (bands at 56 k-points) on 4 vCPUs (Intel Xeon), summing to 45 s.", "r²SCAN single point with band energies (13 atoms, 4×4×4 k-mesh, bands at 197 k-points): 9 s on 16 vCPUs (Intel Xeon).", "Together these used 9.7 vCPU-minutes."]}}